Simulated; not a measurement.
{"formula": "Mg2Sc3VS8", "space_group": "R-3m", "property": "magnetic ground state among collinear orders", "method": {"name": "r²SCAN", "program": "dft", "known_error": "On insulators without a U in our tests, it told rightly whether a magnet has a net moment or is an antiferromagnet in 124 of 135, missed measured ordered moments by 0.4 μB on average, and gave an order to 9 of 22 that really have none. Its competing phases and elements may have used one too. Put on one zero, their energies agreed within 0.13 meV per atom in nine of ten, but about one magnetic run in fifty ended in another state."}, "notes": ["The moments are spins alone, and a site's is that within a sphere whose radius is about 0.4 of its atom's shortest bond."], "caution": "Some of these results are doubtful; see the notes after them.", "structure": {"cell": {"a": 7.487, "c": 18.202}, "sites": [["Mg", "6c", 0, 0, 0.3749], ["Sc", "9d", 0.5, 0, 0.5], ["V", "3a", 0, 0, 0], ["S", "6c", 0, 0, 0.2422], ["S", "18h", 0.1532, 0.8468, 0.0825]], "relaxed_in": "r²SCAN", "starting_structure": "a calculated one from the Materials Project"}, "values": {"magnetic_order": "antiferromagnetic", "kind_of_order_is_decided_in_this_method": true, "net_moment_μB_per_formula_unit": 0.0, "site_moments_μB": {"V": [1.75, -1.75]}, "list_of_orders_from_another_structure_or_filling": [{"order": "the ground state's order (spins opposed in 2/3 of the V–V pairs at 7.44 Å)", "energy_meV_per_magnetic_atom": -147}, {"order": "spins opposed in 1/3 of the V–V pairs at 7.44 Å", "energy_meV_per_magnetic_atom": -140}, {"order": "parallel spins", "energy_meV_per_magnetic_atom": 0}, {"order": "spins opposed in all of the V–V pairs at 7.44 Å", "energy_meV_per_magnetic_atom": 45}]}, "ground_state": {"method": "r²SCAN", "program": "dft", "energy_above_hull_meV_per_atom": 25}, "notes_on_the_results": {"notes": ["By their coarse meshes of k-points, the list's energies can be several meV off.", "Spins are opposed in 2/3 of the V–V pairs at 7.45 Å and in 2/3 at 7.49 Å. The spins form alternating (012) layers, 5.3 Å apart. With its spins parallel, the net moment is 2.00 μB per formula unit, which counts the spin outside the spheres too.", "This is the lowest state found from seven collinear starts. The list's distances and energies, per V, are from rougher runs with fewer k-points, on the structure to which parallel spins first relaxed. With the two compared states relaxed and with the full k-points, this state lies 3.6 meV per V below parallel spins. The list leaves out the state without moments, which lies at +1130. In the list, the states at 0 and +45 are metals.", "Parallel spins gain 147 meV per V on leaving the crystal's symmetry, under which the electrons share a degenerate level's orbitals equally. That comes from filling some of those orbitals rather than others, together with the distortion, and mostly from the filling if the atoms hardly move. The comparison of the orders allows for it.", "In its magnetic order, a distortion strains the crystal by up to 0.4% and shifts atoms by up to 0.01 Å, which is averaged out in the structure that is given. Before that averaging, V has 6 S (4 at 2.48 and 2 at 2.51 Å).", "The list is from before parallel spins gained 147 meV per V, so its differences hold much of that gain, and aren't couplings of the spins.", "Without a U, the gap in r²SCAN of a compound with moments on an open d shell can be several times too narrow."]}}